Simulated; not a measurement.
{"series": "Ag adatoms on W(110), under strain", "what_changes": "the biaxial strain", "about": "These values are gathered from the members' own records, and the series may have further members that aren't given here. A pair of members is compared in the methods that have both. The methods disagree on it if two put it in opposite orders, each by more than any stated margin, and it's otherwise too close to tell if one is within that margin. Signs are counted likewise. A percentage is null where the mean size is within the margin. Agreement between methods doesn't show that they're right.", "quantities": [{"quantity": "barrier for hopping, in the easiest direction, in eV", "methods_and_checks": [{"for": ["3% of biaxial compression", "1.5% of biaxial compression", "1.5% of biaxial tension", "3% of biaxial tension"], "about": "Plane-wave PAW in the DFT code. Sites and paths were searched on a learned potential that was corrected to each member's first method, and were converged in every semilocal one, while any hybrid's values are single points. A barrier for hopping is the highest saddle on the lowest route that was found from the adatom's lowest site to a copy of it, less that site's energy. On flat faces, mostly of metals, r²SCAN+rVV10's barriers have a median error of 26% against 87 measurements, which misses our mark of 20%. No strained, capped, alloyed or partly covered metal was among them."}, {"for": ["no strain"], "about": "Plane-wave PAW in the DFT code. Sites and paths were searched on a learned potential that was corrected to each member's first method, and were converged in every semilocal one, while any hybrid's values are single points. A barrier for hopping is the highest saddle on the lowest route that was found from the adatom's lowest site to a copy of it, less that site's energy. On flat faces, mostly of metals, r²SCAN+rVV10's barriers have a median error of 26% against 87 measurements, which misses our mark of 20%."}], "members": [{"member": "3% of biaxial compression", "r²SCAN+rVV10": 0.204, "PBEsol": 0.207, "RPBE": 0.154}, {"member": "1.5% of biaxial compression", "r²SCAN+rVV10": 0.211, "PBEsol": 0.214, "RPBE": 0.157}, {"member": "no strain", "r²SCAN+rVV10": 0.214, "PBEsol": 0.22, "RPBE": 0.159}, {"member": "1.5% of biaxial tension", "r²SCAN+rVV10": 0.221, "PBEsol": 0.227, "RPBE": 0.163}, {"member": "3% of biaxial tension", "r²SCAN+rVV10": 0.226, "PBEsol": 0.233, "RPBE": 0.166}], "agreement": {"margin": 0.02, "all methods": {"on_each_member's_sign": {"agree": 5, "disagree": 0}, "on_each_pair's_order": {"agree": 0, "disagree": 0, "too_close_to_tell": 10}}, "PBEsol against r²SCAN+rVV10": {"on_each_member's_sign": {"agree": 5, "disagree": 0}, "on_each_pair's_order": {"agree": 1, "disagree": 0, "too_close_to_tell": 9}, "mean_difference": 0.005, "mean_absolute_difference_as_percent_of_the_mean_size": 2.3, "mean_absolute_difference_in_changes_between_members_as_percent_of_their_mean_size": null}, "RPBE against r²SCAN+rVV10": {"on_each_member's_sign": {"agree": 5, "disagree": 0}, "on_each_pair's_order": {"agree": 0, "disagree": 0, "too_close_to_tell": 10}, "mean_difference": -0.0554, "mean_absolute_difference_as_percent_of_the_mean_size": 25.7, "mean_absolute_difference_in_changes_between_members_as_percent_of_their_mean_size": null}}}, {"quantity": "adsorption energy, in eV", "methods_and_checks": ["Plane-wave PAW in the DFT code. Sites and paths were searched on a learned potential that was corrected to each member's first method, and were converged in every semilocal one, while any hybrid's values are single points. An adsorption energy is from the clean slab and the free atom, and is negative where the atom binds. Against 26 measured adsorption energies of metal atoms, nearly all on metals, r²SCAN+rVV10's median error is 26% (0.53 eV; always guessing the measured median gives 15%), and it binds too strongly in 21. That misses our mark of 10%."], "members": [{"member": "3% of biaxial compression", "r²SCAN+rVV10": -3.117, "PBEsol": -3.066, "RPBE": -2.287}, {"member": "1.5% of biaxial compression", "r²SCAN+rVV10": -3.155, "PBEsol": -3.092, "RPBE": -2.306}, {"member": "no strain", "r²SCAN+rVV10": -3.171, "PBEsol": -3.121, "RPBE": -2.321}, {"member": "1.5% of biaxial tension", "r²SCAN+rVV10": -3.199, "PBEsol": -3.152, "RPBE": -2.347}, {"member": "3% of biaxial tension", "r²SCAN+rVV10": -3.21, "PBEsol": -3.163, "RPBE": -2.35}], "agreement": {"margin": 0.02, "all methods": {"on_each_member's_sign": {"agree": 5, "disagree": 0}, "on_each_pair's_order": {"agree": 7, "disagree": 0, "too_close_to_tell": 3}}, "PBEsol against r²SCAN+rVV10": {"on_each_member's_sign": {"agree": 5, "disagree": 0}, "on_each_pair's_order": {"agree": 8, "disagree": 0, "too_close_to_tell": 2}, "mean_difference": 0.0516, "mean_absolute_difference_as_percent_of_the_mean_size": 1.6, "mean_absolute_difference_in_changes_between_members_as_percent_of_their_mean_size": 15.7}, "RPBE against r²SCAN+rVV10": {"on_each_member's_sign": {"agree": 5, "disagree": 0}, "on_each_pair's_order": {"agree": 7, "disagree": 0, "too_close_to_tell": 3}, "mean_difference": 0.848, "mean_absolute_difference_as_percent_of_the_mean_size": 26.8, "mean_absolute_difference_in_changes_between_members_as_percent_of_their_mean_size": 27.4}}}]}